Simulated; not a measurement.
{"material": "amorphous Bi₅₃Ga₂₁Ta₁₈Pb₈ oxide", "family": "optical oxide films and glasses", "design": {"base": "Bi", "second": "Ta", "second_percent": 18, "third": "Ga", "third_percent": 21, "fourth": "Pb", "fourth_percent": 8}, "nominal_atomic_percent": {"Bi": 20.08, "Ga": 7.95, "O": 62.12, "Pb": 3.03, "Ta": 6.82}, "method": "One cell of this glass, which learned potentials quenched from the melt and DFT then relaxed. One cell's values scatter about the glass's. Springs kept the hot anions from pairing. So fast a quench leaves more disorder than a real glass has, and the composition may really crystallise or unmix. VASP then calculated the cells in r²SCAN+rVV10 at one k-point, without spin. A cell counts as relaxed if no force is over 0.15 eV/Å. A learned potential proposes how the ions follow a strain or a field, and directions in which it slides are pinned. That can leave one cell's modulus a fifth too high. The moduli are Voigt's averages, an upper bound. Neighbours are counted within 1.32 times the cation's usual distance to its three nearest anions, and their means are over the cations. The mean bond length averages each kind of bond's median. The formation energy is from the elements' crystals and molecules, whose runs had their own cutoff and k-meshes, with no correction. The electrons' responses are plain r²SCAN's. The spectrum is of independent electrons on a finer mesh, with the empty bands raised by HSE06's shift. Tauc's line is fitted where α is 30,000 to 200,000 per cm, and no gap is given where it ends well below the cells' lowest transitions. The index is at 633 nm, from ε∞ in a finite field, with that spectrum's dispersion.", "check_against_measurements": {"summary": "Against measurements on dense films and bulk glasses of oxides and oxynitrides, this method's mean error, and its root-mean-square error in a change, were: density 1% low and 5% (45 cases); Young's modulus 18% low and 21% (29 cases); index 1% high and 3% (34 cases); dielectric constant κ 3% low and 37% (76 cases); Tauc gap 13% low and 23% (31 cases, and 1 with no value). Over amorphous materials of all sorts, they were 1% high and 2% for 50 bond lengths, and 1% high and 13% for 53 coordination numbers. No formation energy or thermal conductivity was compared.", "properties": {"density": {"bar": "met", "least_change_taken_as_resolved": "12%"}, "Young's modulus": {"bar": "missed, with an error in a change of 21% (23% among films), against a bar of 11% and 64% for predicting no change", "least_change_taken_as_resolved": "26%"}, "refractive index": {"bar": "missed, with an error in a change of 4.1% among films, against a bar of 3.5% and 19% for predicting no change", "least_change_taken_as_resolved": "7%"}, "dielectric constant κ": {"bar": "missed, with an error in a change of 37% (45% among films), against a bar of 15% and 90% for predicting no change", "least_change_taken_as_resolved": "57%"}, "Tauc gap": {"bar": "missed, with an error in a change of 23%, against a bar of 9% and 39% for predicting no change", "least_change_taken_as_resolved": "26%"}, "mean bond length": {"bar": "missed, with an error in a change of 2.7% among films, against a bar of 2% and 22% for predicting no change", "least_change_taken_as_resolved": "4%"}, "mean coordination number": {"bar": "missed, with an error in a change of 13% (15% among films), against a bar of 10% and 69% for predicting no change", "least_change_taken_as_resolved": "17%"}}}, "atoms_in_the_cell": {"Bi": 19, "Ga": 8, "O": 61, "Pb": 3, "Ta": 7}, "density_g_per_cm3": 8.193, "youngs_modulus_gpa": 63.53, "mean_coordination": 5.378, "mean_bond_length_angstrom": 2.19, "formation_energy_ev_per_atom": -1.901, "bulk_modulus_gpa": 55.395, "shear_modulus_gpa": 24.269, "failures": [], "structure_from_the_learned_potential": {"cubic_cell_side_angstrom": 11.54, "positions_angstrom": {"Bi": [[5.516, 10.26, 11.439], [0.992, 10.502, 9.238], [1.796, 4.831, 11.249], [7.13, 1.284, 8.84], [2.481, 6.95, 4.895], [9.676, 11.241, 5.756], [7.795, 4.613, 9.776], [5.49, 8.643, 6.024], [7.308, 3.356, 1.508], [11.531, 2.417, 9.526], [1.391, 1.818, 5.86], [2.093, 8.351, 1.055], [8.053, 9.51, 2.93], [11.109, 4.912, 7.466], [6.293, 6.313, 3.454], [9.801, 3.575, 4.673], [1.589, 10.185, 4.121], [10.757, 7.23, 10.447], [6.726, 1.231, 5.43]], "Ga": [[3.794, 4.486, 1.952], [4.924, 9.947, 2.966], [10.865, 11.232, 2.142], [3.868, 3.904, 4.719], [4.733, 2.324, 11.138], [3.745, 1.225, 2.368], [1.5, 0.253, 0.404], [8.031, 6.85, 0.57]], "O": [[8.055, 6.95, 2.498], [1.31, 7.695, 7.818], [0.524, 3.008, 11.488], [3.229, 6.335, 9.66], [5.722, 4.654, 1.899], [6.489, 10.525, 1.951], [9.657, 9.152, 6.365], [11.472, 6.888, 5.358], [11.443, 11.493, 10.921], [0.977, 10.405, 1.63], [7.003, 2.971, 6.85], [11.213, 2.763, 6.605], [9.664, 7.771, 0.648], [0.826, 9.615, 6.038], [2.004, 1.427, 1.717], [10.274, 9.306, 9.786], [0.649, 2.747, 3.952], [7.163, 5.707, 7.916], [5.572, 11.42, 9.402], [6.144, 8.854, 3.873], [5.751, 5.322, 10.21], [4.57, 8.374, 10.067], [2.046, 1.014, 7.955], [6.288, 7.492, 0.411], [8.182, 4.933, 0.445], [8.478, 6.655, 10.145], [1.53, 8.137, 3.339], [4.061, 2.878, 3.189], [10.254, 4.167, 9.258], [6.671, 6.864, 5.66], [7.607, 4.655, 4.322], [3.252, 9.986, 8.31], [8.766, 1.785, 4.809], [5.227, 4.541, 5.74], [6.57, 2.675, 11.194], [4.675, 0.915, 0.791], [1.65, 8.698, 10.239], [1.444, 3.866, 8.903], [4.018, 9.333, 1.496], [3.702, 3.705, 0.184], [4.045, 11.431, 3.591], [4.228, 2.13, 9.364], [10.172, 7.063, 7.913], [7.671, 0.232, 7.055], [10.827, 1.452, 1.862], [7.676, 9.884, 10.73], [2.662, 3.474, 6.033], [2.536, 11.454, 10.461], [3.534, 5.459, 3.693], [8.983, 0.619, 9.804], [1.858, 4.316, 1.866], [7.953, 10.851, 4.629], [4.035, 7.463, 7.217], [0.533, 6.608, 0.695], [10.91, 10.656, 3.88], [4.689, 0.723, 6.898], [3.617, 6.299, 0.878], [10.562, 4.217, 2.232], [9.397, 10.71, 1.191], [3.767, 8.652, 4.719], [9.149, 4.664, 6.451]], "Pb": [[8.06, 7.86, 8.206], [10.661, 6.547, 2.513], [3.628, 4.123, 8.215]], "Ta": [[7.072, 4.795, 6.246], [3.02, 8.014, 8.711], [4.847, 6.698, 11.009], [9.351, 10.616, 10.821], [0.415, 2.969, 2.09], [3.823, 0.377, 8.445], [11.266, 8.145, 6.647]]}}, "structure_relaxed_by_dft": {"cubic_cell_side_angstrom": 11.443, "positions_angstrom": {"Bi": [[5.445, 10.102, 11.314], [0.976, 10.393, 9.071], [1.758, 4.748, 11.124], [7.068, 1.289, 8.771], [2.443, 6.865, 4.934], [9.577, 11.212, 5.683], [7.821, 4.572, 9.712], [5.417, 8.608, 6.025], [7.327, 3.358, 1.57], [11.402, 2.34, 9.421], [1.393, 1.789, 5.856], [2.053, 8.197, 1.064], [8.028, 9.436, 2.92], [11.121, 4.892, 7.457], [6.226, 6.269, 3.47], [9.772, 3.657, 4.65], [1.618, 10.084, 4.073], [10.699, 7.194, 10.326], [6.659, 1.311, 5.37]], "Ga": [[3.757, 4.457, 1.942], [4.887, 9.836, 2.963], [10.763, 11.12, 2.105], [3.861, 3.855, 4.695], [4.76, 2.301, 11.057], [3.723, 1.201, 2.349], [1.544, 0.192, 0.387], [7.985, 6.866, 0.557]], "O": [[7.969, 6.979, 2.476], [1.283, 7.534, 7.627], [0.509, 2.926, 11.411], [3.192, 6.208, 9.569], [5.698, 4.655, 1.877], [6.434, 10.376, 1.903], [9.468, 9.063, 6.181], [11.301, 6.783, 5.231], [11.377, 11.397, 10.808], [0.966, 10.273, 1.623], [6.975, 2.975, 6.97], [11.133, 2.74, 6.663], [9.615, 7.831, 0.631], [0.764, 9.567, 6.018], [1.957, 1.37, 1.746], [10.18, 9.272, 9.604], [0.569, 2.684, 3.963], [7.055, 5.743, 7.928], [5.488, 11.226, 9.235], [6.103, 8.776, 3.912], [5.714, 5.194, 10.159], [4.543, 8.248, 9.884], [1.947, 0.98, 7.986], [6.232, 7.502, 0.343], [8.173, 4.938, 0.464], [8.435, 6.643, 10.068], [1.49, 8.027, 3.3], [4.065, 2.847, 3.158], [10.226, 4.218, 9.274], [6.628, 6.815, 5.664], [7.602, 4.657, 4.317], [3.187, 9.84, 8.145], [8.723, 1.865, 4.793], [5.254, 4.425, 5.7], [6.605, 2.613, 11.145], [4.623, 0.851, 0.761], [1.6, 8.53, 10.067], [1.45, 3.826, 8.826], [3.954, 9.221, 1.506], [3.677, 3.646, 0.192], [4.017, 11.328, 3.597], [4.252, 2.081, 9.275], [10.08, 7.056, 7.849], [7.582, 0.239, 6.982], [10.649, 1.44, 1.845], [7.605, 9.9, 10.517], [2.61, 3.501, 6.001], [2.579, 11.243, 10.352], [3.546, 5.429, 3.688], [9.02, 0.719, 9.68], [1.822, 4.258, 1.892], [7.829, 10.905, 4.53], [3.962, 7.283, 7.073], [0.509, 6.476, 0.689], [10.797, 10.569, 3.853], [4.544, 0.744, 6.769], [3.573, 6.254, 0.88], [10.399, 4.153, 2.255], [9.278, 10.617, 1.156], [3.663, 8.641, 4.7], [9.076, 4.677, 6.508]], "Pb": [[7.972, 7.909, 8.182], [10.56, 6.527, 2.524], [3.695, 4.111, 8.135]], "Ta": [[7.076, 4.809, 6.277], [2.952, 7.886, 8.591], [4.811, 6.6, 10.894], [9.302, 10.582, 10.684], [0.378, 2.917, 2.076], [3.792, 0.339, 8.369], [11.078, 8.073, 6.497]]}}, "run_times": ["melt and quench on the learned potential PET-MAD-S 1.6 (with VASP's single points, to correct its pressure), 6 runs (97 to 103 atoms): 7,328 to 8,824 s each on 4 vCPUs (AMD EPYC).", "r²SCAN+rVV10 relaxation in VASP, 6 runs (97 to 103 atoms): 1,484 to 4,499 s each on 16 vCPUs (AMD EPYC, Intel Xeon).", "r²SCAN response to a field in VASP, 3 runs (103 atoms): 1,047 to 7,918 s each on 16 vCPUs (AMD EPYC, Intel Xeon).", "r²SCAN response to a field in VASP (again, by damped steps, as the Born charges had missed their sum rule), 2 runs (103 atoms): 4,337 to 5,627 s each on 16 vCPUs (AMD EPYC).", "r²SCAN+rVV10 force constants in VASP, 3 runs (103 atoms): 1,371 to 2,946 s each on 16 vCPUs (AMD EPYC).", "r²SCAN+rVV10 elastic constants in VASP, 6 runs (97 to 103 atoms): 1,836 to 4,001 s each on 16 vCPUs (AMD EPYC, Intel Xeon).", "HSE06 levels in VASP, 4 runs (98 to 103 atoms): 278 to 359 s each on 16 vCPUs (AMD EPYC, Intel Xeon).", "r²SCAN optical spectrum in VASP, 4 runs (98 to 103 atoms): 652 to 1,171 s each on 16 vCPUs (AMD EPYC, Intel Xeon).", "r²SCAN response to a field in VASP, with no result: 6,392 s on 16 vCPUs (Intel Xeon).", "r²SCAN response to a field in VASP (again, by damped steps, as the Born charges had missed their sum rule), with no result: 4,430 s on 16 vCPUs (Intel Xeon)."]}